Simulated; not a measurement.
{"property": "formation energy and charge levels of a defect in a 2D semiconductor or insulator", "host": "monolayer MoTe₂ (2H)", "formula": "MoTe2", "defect": "F on a site of Te beside a vacancy on a site of Te in the same plane of atoms", "symbol": "F_Te–v_Te", "series": ["Atoms on a site of Te, beside a vacancy on a site of Te in the same plane of atoms, in monolayer MoTe₂, with what is put in changing", "Monolayers with F on the site of an anion beside a vacancy on the site of an anion in the same plane of atoms, with the host changing"], "method": "Plane-wave PAW DFT in our DFT code, on a free-standing monolayer that repeats only in its plane, with no symmetry and no vibrations. r²SCAN+rVV10 made 101 rough relaxations in a cell of 36 sites at one k-point, from different sites, remade bonds, random moves and net spins, and from the lowest neutral shapes among 120 relaxations in a learned potential. The search had no starts from the learned potential PET-MAD. In 3,051 other cases its starts gave a neutral form over 0.1 eV (4% of a typical gap) below the other first starts' in 1.0%, and such a form of another defect in 2.4%. That test covered only neutral states. r²SCAN+rVV10 relaxed the lowest few at each charge in the main cell of 108 sites at Γ, and HSE06, which has no dispersion here, relaxed the lowest few of those, and each charge's shape at the next. r²SCAN+rVV10 also tried HSE06's lowest. rev-vdW-DF2 relaxed only r²SCAN+rVV10's lowest, or failing that HSE06's. Each of these three functionals has its own lattice, which is held. Forces were brought under 0.025 eV/Å. The charges from −2 to +2 were tried. The screened hybrid is a single point on HSE06's structure. It is r²SCAN with a share of exact exchange that follows the sheet's calculated screening, from 5% at short range to 100% at long range. Spin–orbit coupling is only in the values that name it, which are single points with any moment along the normal. Each listed charge's lowest state in the main cell was tested by our DFT code's search for lower electronic states. A charged cell is corrected to a lone defect by our own form of the dielectric-slab correction (after Komsa and others, Phys. Rev. X 4, 031044), with r²SCAN+rVV10's static polarisabilities and the far atoms' potentials.", "lab_check_and_known_error": "This kind missed its lab check for levels, sites and ionisation energies, and passed it for the type of doping. The levels were measured by tunnelling in Mo and W dichalcogenides on substrates, while these sheets are free, and are themselves uncertain by 0.1 to 0.35 eV. With spin–orbit shifts added, HSE06's one-electron levels missed 21 measured depths by 0.30 eV on average (14% of the gap, against a mark of 10%), mostly by being shallower, and ordered 87% of clearly different pairs rightly. Its charge transition levels missed 12 by 0.29 eV (15%), the screened hybrid's by 0.27 (14%), and both ordered only 55% rightly. HSE06 had the measured type of doping in 24 of 26 cases, and the site, shape or spin in 10 of 14, some of them measured on thicker crystals, and two hosts' ionisation energies missed by 3% on average. Before doubtful measurements were set aside those were 25 of 29, 10 of 15 and, for three hosts, 6%. No formation energy was checked against a measurement. In r²SCAN+rVV10, and mostly in Mo and W dichalcogenides, a cell about twice as large moved formation energies and levels by 0.02 eV on average (under 1% of the mean energy or gap), though a shallow carrier's can move by 0.2. In that functional VASP repeated 49 formation energies to 0.02 eV on average (0.7% of their mean size), and 99 levels to under 0.01 eV (0.3% of the gap). In 59 cases from across this kind, a search with three times the starts found an HSE06 state that was over 0.1 eV lower (4% of a typical gap) at 10 of 195 charges, by up to 0.85 eV, though at none in a Mo or W dichalcogenide.", "definitions": "A defect counts as named while its guests stay near their sites and no other atom leaves its own by most of a bond. Other defects of the same atoms, such as swaps, weren't searched in full. Charge transition levels are thermodynamic, between the lowest shapes and spins found at each charge, and include the weakly screened energy of charging a sheet in vacuum. Of the band gaps, only the screened hybrid's and G₀W₀'s have that energy too, so a level just beyond another method's edge (a negative depth) can be inside a free sheet's gap. The screened hybrid's depths can be a few tenths of an eV too large, as its gap is mostly wider than G₀W₀'s and lacks spin–orbit coupling. A substrate or a dielectric would narrow the gap, and make donors and acceptors shallower. A carrier spreads over the cell if its mean weight on the outer half of the atoms is over 60% of that on all. A charge that is only such a carrier isn't counted, and a method that doesn't hold a charge has no value for its levels. A defect that is positive at mid-gap acts as a donor, and one that is negative as an acceptor, while a neutral one may still be a deep trap. There two charges are given where a level lies within 0.1 eV, and a neutral defect's spread carrier counts as given up. The screening length is 2π times the in-plane polarisability. One-electron levels are Kohn–Sham eigenvalues above that method's valence band, aligned by the far atoms with no charge correction. They're among the ten bands on either side of the last filled one, less those that spread over the cell. Without spin or spin–orbit coupling each holds two electrons. HSE06's solid reservoirs have r²SCAN+rVV10's cells, which are scaled to its own minimum unless they hold layers, chains or molecules. In a limit that is rich in one of the host's elements, the monolayer sets the other's, and no further compound is considered. A method in which the monolayer is unstable against its elements has no such limits. Heights count from the bent sheet, and nearest atoms are in Å from the defect's middle, with z along the normal. Moments are Hirshfeld's. A small v is a vacancy.", "notes": ["F_Te–v_Te(0) has opposed moments in HSE06, which favours them, so it may be a broken-symmetry stand-in for the true spin state. Its largest moment is 1.1 μB there, and 0.9 in r²SCAN+rVV10.", "F_Te–v_Te(-1) has another spin within 0.05 eV in HSE06, so its spin is undecided.", "F_Te–v_Te(-1) has opposed moments in HSE06, which favours them, so it may be a broken-symmetry stand-in for the true spin state. Its largest moment is 1.4 μB there, and 1.1 in r²SCAN+rVV10.", "F_Te–v_Te(-2) has opposed moments in HSE06, which favours them, so it may be a broken-symmetry stand-in for the true spin state. Its largest moment is 1.3 μB there, and 1.0 in r²SCAN+rVV10.", "F_Te–v_Te(-2) ended with other moments in rev-vdW-DF2 than it started with.", "At the charge +2, r²SCAN+rVV10 didn't hold a further hole at the defect."], "host_values": {"lattice_constants_Å": {"HSE06": [3.512], "r²SCAN+rVV10": [3.54], "rev-vdW-DF2": [3.538]}, "bonds_in_HSE06_Å": {"Mo–Te": [2.7]}, "band_gap_eV": {"HSE06": 1.57, "screened hybrid": 1.9, "r²SCAN+rVV10": 1.17, "rev-vdW-DF2": 1.11, "r²SCAN+rVV10 with spin–orbit coupling": 1.04, "G₀W₀ from r²SCAN, on HSE06's structure": 1.67}, "valence_band_from_the_vacuum_eV": {"HSE06": -5.22, "screened hybrid": -5.4, "r²SCAN+rVV10": -5.08, "rev-vdW-DF2": -5.08, "r²SCAN+rVV10 with spin–orbit coupling": -4.95}, "static_screening_length_in_r²SCAN+rVV10_Å": 67.6, "carriers_trapped_by_the_perfect_sheet": {"about": "In the same cells and methods, the sheet with no defect was searched for a pair of holes or of electrons that traps itself, from joined atoms and broken bonds, and in HSE06 for a single carrier, from a few distortions. A positive depth means that they are lower trapped than in the band, and a negative one that the state is metastable. No barrier to trapping was calculated, and none of this was checked against a measurement.", "states": [{"carriers": "an electron", "structure_in_HSE06": "No bond is made or broken. The largest moment is 0.78 μB, on Mo.", "transition": "(0/-1)", "below_the_conduction_band_eV": {"HSE06": -0.06, "screened hybrid": 0.02}}, {"carriers": "two electrons", "structure_in_HSE06": "No bond is made or broken. The largest moment is 0.80 μB, on Mo.", "transition": "(0/-2)", "below_the_conduction_band_eV": {"HSE06": -0.33, "screened hybrid": -0.24}}]}, "formation_energy_eV_per_formula_unit": {"HSE06": -1.0, "r²SCAN+rVV10": -0.66, "rev-vdW-DF2": -0.53}}, "formation_energy_when_neutral_eV": {"from F₂ gas and solid Te (P3_121)": {"HSE06": 1.38, "r²SCAN+rVV10": 0.96, "rev-vdW-DF2": 1.03}, "on the two limits": "They are lower bounds, since a guest's own compounds with the host's elements may form first, which can raise them by several eV.", "Mo-rich, with F from F₂ gas": {"HSE06": 0.38, "r²SCAN+rVV10": 0.3, "rev-vdW-DF2": 0.5}, "Te-rich, with F from F₂ gas": {"HSE06": 1.38, "r²SCAN+rVV10": 0.96, "rev-vdW-DF2": 1.03}}, "energy_to_part_it_into_its_two_neutral_defects_eV": {"HSE06": 0.35, "r²SCAN+rVV10": 0.35, "rev-vdW-DF2": 0.3}, "charge_with_the_Fermi_level_at_mid_gap": {"HSE06": "0", "screened hybrid": "0", "r²SCAN+rVV10": "0", "rev-vdW-DF2": "0"}, "charges_stable_within_the_gap": {"HSE06": [1, 0, -1], "screened hybrid": [1, 0, -1]}, "charge_transition_levels": [{"transition": "(+1/0)", "from_the_vacuum_eV": {"HSE06": -4.9, "screened hybrid": -4.79, "r²SCAN+rVV10": -4.82, "rev-vdW-DF2": -4.73, "r²SCAN+rVV10 with spin–orbit coupling": -4.8}, "above_the_valence_band_eV": {"HSE06": 0.32, "screened hybrid": 0.61, "r²SCAN+rVV10": 0.25, "rev-vdW-DF2": 0.35, "r²SCAN+rVV10 with spin–orbit coupling": 0.15}, "below_the_conduction_band_eV": {"HSE06": 1.25, "screened hybrid": 1.3, "r²SCAN+rVV10": 0.92, "rev-vdW-DF2": 0.75, "r²SCAN+rVV10 with spin–orbit coupling": 0.89}}, {"transition": "(0/-1)", "from_the_vacuum_eV": {"HSE06": -4.22, "screened hybrid": -3.89, "r²SCAN+rVV10": -4.11, "rev-vdW-DF2": -3.89, "r²SCAN+rVV10 with spin–orbit coupling": -4.1}, "above_the_valence_band_eV": {"HSE06": 0.99, "screened hybrid": 1.51, "r²SCAN+rVV10": 0.97, "rev-vdW-DF2": 1.19, "r²SCAN+rVV10 with spin–orbit coupling": 0.84}, "below_the_conduction_band_eV": {"HSE06": 0.57, "screened hybrid": 0.4, "r²SCAN+rVV10": 0.21, "rev-vdW-DF2": -0.08, "r²SCAN+rVV10 with spin–orbit coupling": 0.19}}, {"transition": "(-1/-2)", "from_the_vacuum_eV": {"HSE06": -3.57, "screened hybrid": -3.49, "r²SCAN+rVV10": -3.51, "rev-vdW-DF2": -3.65, "r²SCAN+rVV10 with spin–orbit coupling": -3.5}, "above_the_valence_band_eV": {"HSE06": 1.65, "screened hybrid": 1.91, "r²SCAN+rVV10": 1.56, "rev-vdW-DF2": 1.43, "r²SCAN+rVV10 with spin–orbit coupling": 1.44}, "below_the_conduction_band_eV": {"HSE06": -0.08, "screened hybrid": 0.0, "r²SCAN+rVV10": -0.39, "rev-vdW-DF2": -0.33, "r²SCAN+rVV10 with spin–orbit coupling": -0.41}, "notes_on_the_results": {"caution": ["In HSE06 and the screened hybrid the perfect sheet's own level for trapped electrons is deeper than this one or within 0.2 eV of it, so in this step the defect holds them little better, if at all."]}}], "agreement_of_the_methods": "HSE06, r²SCAN+rVV10 and rev-vdW-DF2 agree on the sign of the formation energy from the elements, and span 0.42 eV, or 30% of the largest. HSE06, screened hybrid, r²SCAN+rVV10 and rev-vdW-DF2 agree on its charge at mid-gap. From the vacuum, the 4 functionals' (+1/0) levels span 0.17 eV, or 11% of HSE06's gap. From the vacuum, the 4 functionals' (0/-1) levels span 0.33 eV, or 21% of HSE06's gap. From the vacuum, the 4 functionals' (-1/-2) levels span 0.16 eV, or 10% of HSE06's gap.", "states": [{"charge": 1, "method": "HSE06", "net_spin_μB": 0, "structure": "One F lies 0.76 Å inwards and 0.09 Å sideways from a site of Te, with 3 Mo at 2.17 and 2.26 (×2) Å. A site of Te is empty, and around it Mo–Mo is 3.13, 3.17 and 3.29 Å, against 3.51 Å in the perfect sheet. The two sites are 3.51 Å apart, in one plane of atoms. Of the host's atoms, these have drawn together: Mo–Mo from 3.51 to 3.13 Å. The sheet bends by 0.2 Å across the cell.", "Bader_charges_e": ["F -0.76"], "one_electron_levels_in_the_gap_eV": {"HSE06": ["1.16: empty, 73% on Mo, 25% on Te", "1.24: empty, 71% on Mo, 27% on Te"], "r²SCAN+rVV10 with spin–orbit coupling": ["0.64 (×2): empty", "0.75 (×2): empty"]}, "charge_correction_eV": 0.63, "nearest_atoms": ["F 0.86 -1.48 0.87", "Mo 2.51 -0.60 -0.23", "Mo 0.89 -3.48 -0.19", "Mo -0.75 -0.42 -0.33", "Mo -2.46 2.40 -0.20", "Mo 0.72 2.34 -0.24", "Te 0.86 -1.58 -2.15", "Te -2.35 -1.35 1.62", "Te 2.36 1.33 1.63", "Te 0.82 4.33 1.64", "Te -4.20 1.49 1.67", "Te 4.24 -1.53 1.66", "Te -2.54 4.38 1.66", "Te -0.78 -4.48 1.70", "Te 2.59 -4.51 1.67", "Te -0.90 1.48 -2.17", "Mo -2.51 -3.50 -0.10", "Mo 4.36 -3.55 -0.11"], "next_states_found": [{"higher_by_eV": {"HSE06": 0.31}, "net_spin_μB": 2, "structure": "One F lies 0.77 Å inwards from a site of Te, with 3 Mo at 2.21 (×2) and 2.22 Å. A site of Te is empty, and around it Mo–Mo is 3.49, 3.63 and 3.70 Å, against 3.51 Å in the perfect sheet. The two sites are 3.51 Å apart, in one plane of atoms. The sheet bends by 0.2 Å across the cell. Its moments are opposed (a broken-symmetry state), so this isn't a true gap between multiplets."}]}, {"charge": 0, "method": "HSE06", "net_spin_μB": 1, "structure": "One F lies 0.73 Å inwards and 0.05 Å sideways from a site of Te, with 3 Mo at 2.17, 2.23 and 2.27 Å. A site of Te is empty, and around it Mo–Mo is 3.22, 3.29 and 3.54 Å, against 3.51 Å in the perfect sheet. The two sites are 3.51 Å apart, in one plane of atoms. The sheet bends by 0.2 Å across the cell.", "largest_moments_μB": ["Mo 1.10", "Mo 0.84", "Mo -0.66", "Mo -0.28", "Mo -0.11", "Mo -0.09", "Mo -0.05"], "Bader_charges_e": ["F -0.76"], "one_electron_levels_in_the_gap_eV": {"HSE06": ["0.13: up, filled, 67% on Mo, 32% on Te", "1.43: up, empty, 76% on Mo, 22% on Te", "1.45: down, empty, 79% on Mo, 20% on Te", "1.49: down, empty, 76% on Mo, 23% on Te"], "r²SCAN+rVV10 with spin–orbit coupling": ["0.22: filled", "0.93: empty", "1.00: empty"]}, "nearest_atoms": ["F 0.90 -1.51 0.90", "Mo 2.50 -0.58 -0.22", "Mo 0.88 -3.46 -0.18", "Mo -0.70 -0.48 -0.34", "Mo 0.72 2.40 -0.23", "Mo -2.57 2.52 -0.21", "Te 0.89 -1.59 -2.17", "Te -2.39 -1.33 1.59", "Te 2.34 1.36 1.64", "Te 0.78 4.37 1.65", "Te -0.82 -4.45 1.69", "Te -4.27 1.54 1.68", "Te 4.23 -1.51 1.66", "Te -2.59 4.45 1.69", "Te 2.56 -4.49 1.68", "Te -0.96 1.50 -2.09", "Mo 4.33 -3.53 -0.10", "Mo -2.57 -3.49 -0.10"], "next_states_found": [{"higher_by_eV": {"HSE06": 0.02}, "net_spin_μB": 1, "structure": "One Mo lies 0.09 Å from the sheet's middle plane, with 1 F at 2.24 Å, 2 Mo at 2.60 and 2.67 Å and 6 Te at 2.67, 2.72 (×2), 2.90 (×2) and 2.91 Å. One Te lies in the sheet's middle plane, with 3 Mo at 2.60 (×2) and 2.90 Å. One F lies 0.76 Å inwards and 0.26 Å sideways from a site of Te, with 3 Mo at 2.20 and 2.24 (×2) Å. A site of Mo is empty, and around it Te–Te is 3.57 and 3.92 Å, against 3.51 and 3.57 Å in the perfect sheet. A site of Te is empty, and around it Mo–Mo is 4.09 Å, against 3.51 Å in the perfect sheet. A site of Te is empty, and around it Mo–Mo is 4.09 Å, against 3.51 Å in the perfect sheet. Its moments are opposed (a broken-symmetry state), so this isn't a true gap between multiplets."}, {"higher_by_eV": {"HSE06": 0.13}, "net_spin_μB": 3, "structure": "One Mo lies 0.09 Å from the sheet's middle plane, with 1 F at 2.24 Å, 2 Mo at 2.60 and 2.67 Å and 6 Te at 2.67, 2.72 (×2), 2.90 (×2) and 2.92 Å. One Te lies in the sheet's middle plane, with 3 Mo at 2.59, 2.63 and 2.92 Å. One F lies 0.75 Å inwards and 0.32 Å sideways from a site of Te, with 3 Mo at 2.18 and 2.24 (×2) Å. A site of Mo is empty, and around it Te–Te is 3.55 and 3.92 Å, against 3.51 and 3.57 Å in the perfect sheet. A site of Te is empty, and around it Mo–Mo is 3.98 Å, against 3.51 Å in the perfect sheet. A site of Te is empty, and around it Mo–Mo is 3.98 Å, against 3.51 Å in the perfect sheet. Its moments are opposed (a broken-symmetry state), so this isn't a true gap between multiplets."}]}, {"charge": -1, "method": "HSE06", "net_spin_μB": 2, "structure": "One Mo lies 0.08 Å along the normal and 1.27 Å sideways from a site of Mo, with 1 F at 2.22 Å, 2 Mo at 2.66 and 2.76 Å and 6 Te at 2.68, 2.72, 2.74, 2.80, 2.93 and 3.16 Å. One Te lies 0.08 Å from the sheet's middle plane, in a hollow, with 3 Mo at 2.60 (×2) and 2.80 Å. One F lies 0.70 Å inwards and 0.34 Å sideways from a site of Te, with 3 Mo at 2.21 (×2) and 2.23 Å. A site of Te is empty, and around it Mo–Mo is 4.08 Å, against 3.51 Å in the perfect sheet. A site of Te is empty, and around it Mo–Mo is 4.08 Å, against 3.51 Å in the perfect sheet.", "largest_moments_μB": ["Mo 1.40", "Mo 1.21", "Mo 0.94", "Mo -0.73", "Mo -0.56", "Mo -0.32", "Te -0.13"], "Bader_charges_e": ["Mo +0.83", "Te -0.41", "F -0.76"], "one_electron_levels_in_the_gap_eV": {"HSE06": ["0.09: up, filled, 69% on Mo, 31% on Te", "0.13: up, filled, 61% on Mo, 38% on Te", "0.23: up, filled, 66% on Mo, 33% on Te", "1.33: up, empty, 71% on Mo, 28% on Te", "1.47: up, empty, 54% on Mo, 44% on Te", "1.51: up, empty, 64% on Mo, 35% on Te", "0.13: down, filled, 70% on Mo, 29% on Te", "0.26: down, filled, 67% on Mo, 32% on Te", "1.47: down, empty, 73% on Mo, 26% on Te"], "r²SCAN+rVV10 with spin–orbit coupling": ["0.05: filled", "0.11 (×2): filled", "0.23: filled", "0.29: filled", "0.87: empty", "1.00 (×2): empty"]}, "charge_correction_eV": 0.63, "nearest_atoms": ["Mo -0.27 -1.80 0.04", "Te -0.35 1.00 0.07", "F 1.71 -1.65 1.02", "Mo 3.30 -0.63 -0.12", "Mo 1.74 -3.54 -0.17", "Mo -2.40 2.59 0.02", "Mo 1.68 2.63 0.00", "Te -2.24 -1.50 -1.75", "Te -2.28 -1.52 1.84", "Te 1.53 -1.53 -2.01", "Mo -2.38 -3.57 -0.03", "Te -0.28 -4.27 1.62", "Te -0.36 -4.43 -1.73", "Te 4.96 -1.61 1.73", "Te 3.24 -4.56 1.77", "Te 3.18 1.33 1.80", "Te -2.13 4.49 -1.83", "Te 1.40 4.50 1.88", "Te -2.13 4.50 1.86", "Te 1.40 4.52 -1.86", "Te 3.21 1.44 -1.87", "Te -3.96 1.47 -1.84", "Te -3.97 1.47 1.88", "Mo -4.05 -0.48 0.02", "Mo 4.94 -3.62 -0.09"], "next_states_found": [{"higher_by_eV": {"HSE06": 0.02}, "net_spin_μB": 0, "structure": "One Mo lies 0.06 Å along the normal and 1.29 Å sideways from a site of Mo, with 1 F at 2.22 Å, 2 Mo at 2.65 and 2.74 Å and 6 Te at 2.67, 2.73 (×2), 2.82, 2.93 and 3.13 Å. One Te lies 0.08 Å from the sheet's middle plane, in a hollow, with 3 Mo at 2.60 (×2) and 2.82 Å. One F lies 0.70 Å inwards and 0.33 Å sideways from a site of Te, with 3 Mo at 2.20 and 2.23 (×2) Å. A site of Te is empty, and around it Mo–Mo is 4.08 Å, against 3.51 Å in the perfect sheet. A site of Te is empty, and around it Mo–Mo is 4.08 Å, against 3.51 Å in the perfect sheet. Its moments are opposed (a broken-symmetry state), so this isn't a true gap between multiplets."}, {"higher_by_eV": {"HSE06": 0.09}, "net_spin_μB": 4, "structure": "One Mo lies 0.09 Å along the normal and 1.28 Å sideways from a site of Mo, with 1 F at 2.22 Å, 2 Mo at 2.67 and 2.76 Å and 6 Te at 2.68, 2.73 (×2), 2.82, 2.93 and 3.18 Å. One Te lies 0.08 Å from the sheet's middle plane, with 3 Mo at 2.59, 2.62 and 2.82 Å. One F lies 0.69 Å inwards and 0.39 Å sideways from a site of Te, with 3 Mo at 2.21 Å. A site of Te is empty, and around it Mo–Mo is 3.99 Å, against 3.51 Å in the perfect sheet. A site of Te is empty, and around it Mo–Mo is 3.99 Å, against 3.51 Å in the perfect sheet. Its moments are opposed (a broken-symmetry state), so this isn't a true gap between multiplets."}]}, {"charge": -2, "method": "HSE06", "net_spin_μB": 1, "structure": "One Mo lies 0.24 Å along the normal and 1.25 Å sideways from a site of Mo, with 1 F at 2.16 Å, 6 Te at 2.71 (×3), 2.81, 2.87 and 3.46 Å and 3 Mo at 2.74, 2.85 and 3.65 Å. One Te lies 0.11 Å from the sheet's middle plane, in a hollow, with 3 Mo at 2.59 (×2) and 2.81 Å. One F lies 0.51 Å inwards and 0.44 Å sideways from a site of Te, with 2 Mo at 2.16 Å. From it, that site's other neighbours are 1 Mo at 3.02 Å. A site of Te is empty, and around it Mo–Mo is 4.08 Å, against 3.51 Å in the perfect sheet. A site of Te is empty, and around it Mo–Mo is 4.08 Å, against 3.51 Å in the perfect sheet.", "largest_moments_μB": ["Mo 1.34", "Mo 1.26", "Mo 1.14", "Mo -1.08", "Mo -0.73", "Mo -0.60", "Mo -0.33"], "Bader_charges_e": ["Mo +0.88", "Te -0.38", "F -0.78"], "one_electron_levels_in_the_gap_eV": {"HSE06": ["0.06: up, filled, 65% on Mo, 35% on Te", "0.14: up, filled, 69% on Mo, 31% on Te", "0.22: up, filled, 66% on Mo, 33% on Te", "1.47: up, empty, 72% on Mo, 28% on Te", "1.51: up, empty, 68% on Mo, 31% on Te", "1.56: up, empty, 50% on Mo, 48% on Te", "0.05: down, filled, 66% on Mo, 32% on Te", "0.18: down, filled, 70% on Mo, 29% on Te", "0.30: down, filled, 66% on Mo, 34% on Te", "1.57: down, empty, 72% on Mo, 28% on Te"], "r²SCAN+rVV10 with spin–orbit coupling": ["0.08 (×2): filled", "0.15 (×2): filled", "0.21: filled", "0.30: filled", "1.00: empty", "1.04: empty"]}, "charge_correction_eV": 2.56, "nearest_atoms": ["Mo -0.18 -1.86 0.20", "Te -0.34 0.94 0.12", "F 1.62 -1.26 1.22", "Mo 3.26 -0.67 -0.04", "Mo 1.68 2.57 0.04", "Mo -2.40 2.52 0.05", "Te -2.15 -1.58 -1.64", "Te 1.50 -1.66 -1.91", "Te -2.30 -1.64 1.89", "Mo 1.63 -3.84 -0.35", "Mo -2.36 -3.69 -0.01", "Te -0.26 -4.36 1.61", "Te 3.21 1.30 1.85", "Te 4.93 -1.71 1.75", "Te -0.49 -4.61 -1.87", "Te -2.12 4.40 -1.82", "Te -2.13 4.43 1.89", "Te 3.17 -4.66 1.66", "Te 1.40 4.44 -1.83", "Te 1.41 4.44 1.90", "Te 3.20 1.36 -1.83", "Te -3.94 1.37 -1.81", "Te -3.97 1.38 1.90", "Mo -4.05 -0.58 0.06"], "next_states_found": [{"higher_by_eV": {"HSE06": 0.13}, "net_spin_μB": 3, "structure": "One Mo lies 1.17 Å sideways from a site of Mo, with 1 F at 2.24 Å, 6 Te at 2.67, 2.71, 2.74 (×2), 3.09 and 3.20 Å and 2 Mo at 2.74 and 2.83 Å. One Te lies in the sheet's middle plane, in a hollow, with 3 Mo at 2.60 (×2) and 2.74 Å. One F lies 0.74 Å inwards and 0.34 Å sideways from a site of Te, with 3 Mo at 2.21 (×2) and 2.24 Å. A site of Te is empty, and around it Mo–Mo is 4.06 Å, against 3.51 Å in the perfect sheet. A site of Te is empty, and around it Mo–Mo is 4.06 Å, against 3.51 Å in the perfect sheet. Its moments are opposed (a broken-symmetry state), so this isn't a true gap between multiplets."}, {"higher_by_eV": {"HSE06": 0.18}, "net_spin_μB": 1, "structure": "One Mo lies 0.07 Å along the normal and 1.24 Å sideways from a site of Mo, with 1 F at 2.22 Å, 6 Te at 2.66, 2.71, 2.73, 2.82, 2.95 and 3.17 Å and 2 Mo at 2.67 and 2.77 Å. One Te lies 0.09 Å from the sheet's middle plane, in a hollow, with 3 Mo at 2.65 (×2) and 2.82 Å. One F lies 0.70 Å inwards and 0.34 Å sideways from a site of Te, with 3 Mo at 2.20 and 2.23 (×2) Å. A site of Te is empty, and around it Mo–Mo is 4.22 Å, against 3.51 Å in the perfect sheet. A site of Te is empty, and around it Mo–Mo is 4.22 Å, against 3.51 Å in the perfect sheet. Its moments are opposed (a broken-symmetry state), so this isn't a true gap between multiplets."}]}], "lowest_neutral_shapes_of_the_search": [{"method": "r²SCAN+rVV10, roughly, in the small cell", "above_the_lowest_eV": 0.0, "net_spin_μB": 1, "structure": "One Mo lies 0.06 Å from the sheet's middle plane, with 1 F at 2.25 Å, 2 Mo at 2.61 and 2.67 Å and 6 Te at 2.67, 2.72, 2.74 and 2.93 (×3) Å. One Te lies in the sheet's middle plane, with 3 Mo at 2.60 (×2) and 2.94 Å. One F lies 0.72 Å inwards and 0.27 Å sideways from a site of Te, with 3 Mo at 2.21 (×2) and 2.25 Å. A site of Mo is empty, and around it Te–Te is 3.62 and 3.85 Å, against 3.54 and 3.59 Å in the perfect sheet. A site of Te is empty, and around it Mo–Mo is 3.95 Å, against 3.54 Å in the perfect sheet. A site of Te is empty, and around it Mo–Mo is 3.95 Å, against 3.54 Å in the perfect sheet. Of the host's atoms, these have drawn together: Mo–Mo from 3.54 to 3.17 Å."}, {"method": "r²SCAN+rVV10, roughly, in the small cell", "above_the_lowest_eV": 0.12, "net_spin_μB": 1, "structure": "One F lies 0.70 Å inwards from a site of Te, with 3 Mo at 2.20, 2.24 and 2.30 Å. A site of Te is empty, and around it Mo–Mo is 3.28, 3.31 and 3.59 Å, against 3.54 Å in the perfect sheet. The two sites are 3.54 Å apart, in one plane of atoms."}, {"method": "r²SCAN+rVV10, roughly, in the small cell", "above_the_lowest_eV": 0.12, "net_spin_μB": 1, "structure": "One Mo lies in the sheet's middle plane, with 1 F at 2.30 Å, 2 Mo at 2.66 and 2.72 Å and 6 Te at 2.69, 2.75 (×2), 2.77, 2.88 and 2.95 Å. One Te lies 0.14 Å along the normal and 1.26 Å sideways from a site of Mo, with 3 Mo at 2.58 (×2) and 2.75 Å. From it, that site's other neighbours are 3 Te at 3.50, 3.61 and 3.73 Å. One F lies 0.72 Å inwards and 0.41 Å sideways from a site of Te, with 3 Mo at 2.19, 2.21 and 2.30 Å. A site of Te is empty, and around it Mo–Mo is 2.85 Å, against 3.54 Å in the perfect sheet. A site of Te is empty, and around it Mo–Mo is 2.85 Å, against 3.54 Å in the perfect sheet. Of the host's atoms, these have drawn together: Mo–Mo from 3.54 to 2.85 Å, Mo–Mo from 3.54 to 3.15 Å and Mo–Mo from 3.54 to 3.17 Å."}], "run_times": ["r²SCAN+rVV10 single point in our DFT code (36 atoms): 14 s on 4 vCPUs (AMD EPYC).", "r²SCAN+rVV10 rough relaxations of the search, up to eight in turn, in our DFT code, 24 runs (35 atoms): 78 to 1,728 s each on 4 vCPUs (AMD EPYC 9755).", "relaxations with a learned potential, and not DFT (35 atoms): 4 s on one shared H100.", "r²SCAN+rVV10 single point in our DFT code, 6 runs (107 to 108 atoms): 46 to 350 s each on 16 vCPUs (AMD EPYC, AMD EPYC 9755).", "r²SCAN+rVV10 relaxation in our DFT code, 21 runs (107 atoms): 211 to 1,228 s each on 16 vCPUs (AMD EPYC 9755, Intel Xeon 6975P-C).", "HSE06 single point in our DFT code (108 atoms): 408 s on 16 vCPUs (AMD EPYC).", "HSE06 relaxation in our DFT code, 19 runs (107 atoms): 20 to 54 s each on one H100.", "HSE06 search for a lower electronic state in our DFT code, 5 runs (107 atoms): 83 to 181 s each on one H100.", "r²SCAN+rVV10 search for a lower electronic state in our DFT code, in which at least one calculation stopped for want of memory (107 atoms): 474 s on 16 vCPUs (Intel Xeon 6975P-C).", "r²SCAN+rVV10 search for a lower electronic state in our DFT code (107 atoms): 41 s on one H100.", "screened hybrid single point in our DFT code (108 atoms): 43 s on one H200.", "screened hybrid single point with a search for a lower electronic state in our DFT code, 4 runs (107 atoms): 89 to 211 s each on one H100.", "rev-vdW-DF2 single point in our DFT code (108 atoms): 52 s on 16 vCPUs (AMD EPYC).", "rev-vdW-DF2 relaxation with a search for a lower electronic state in our DFT code, 4 runs (107 atoms): 188 to 1,084 s each on 16 vCPUs (AMD EPYC 9755, Intel Xeon 6975P-C).", "r²SCAN+rVV10 spin–orbit single point in our DFT code (108 atoms): 17 s on one H100.", "r²SCAN+rVV10 spin–orbit single point with a search for a lower electronic state in our DFT code, 4 runs (107 atoms): 30 to 108 s each on one H100.", "r²SCAN+rVV10 search for a lower electronic state in our DFT code, 4 runs (107 atoms): 1,067 to 1,408 s each on 16 vCPUs (AMD EPYC 9755, Intel Xeon 6975P-C)."]}